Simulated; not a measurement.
{"material": "amorphous SiO₂/largely crystalline HfO₂ with an oxide layer of 50% Al and 50% Tc", "family": "dipole layers between amorphous silica and largely crystalline hafnia", "design": {"dopant": "Tc", "codopant": "Al", "share": 50}, "added_cations_1e14_per_cm2": {"Al": 3.63, "Tc": 3.63}, "method": "Learned potentials made this structure. NEP89 quenched the two films, and PET-MAD relaxed them, and then, with every mass set to 25 u, melted the middle of the stack at 5000 K, held it at 3200 K for 4.5 ps, cooled it to 1400 K in 9 ps and then to 100 K, and relaxed it. r²SCAN at 500 eV (PAW, Γ point, dipole correction) then relaxed it for up to 12 steps, towards 0.12 eV/Å. Atoms tagged 0 stayed where the potentials put them, and those tagged 2 moved as one body. The undoped stacks' and crystalline oxides' values were calculated beforehand in the DFT code, with the same PAW files. A threshold shift is the vacuum step of a blank, which is the same stack with a layer of HfO₂, less this stack's. In trials with Tc alone, no chain of bonds joined the silica to the hafnia in 8 of 11 cells. The shift of such a cell is that of two separate faces with the oxide between them, and not of a bonded gate stack.", "check_against_measurements": "This method missed its check: for six elements, differences between mean shifts were 0.32 V off, where 0.25 was allowed and predicting no change gives 0.44. That supports a large change's direction, and not its size. The other quantities are unchecked. Measured with Al alone, in other stacks: +40 mV for each 10¹⁴/cm² (Suarez-Segovia et al., IEEE Electron Device Letters), and +0.12 V for 0.56 nm of its oxide (Zheng et al., IEEE Transactions on Electron Devices, 2022). No measured shift was compared for Tc.", "limits": "There is no silicon channel, gate metal or fixed charge, and the layer was put at the interface by hand. The potentials have no explicit long-range electrostatics. PET-MAD's energies favour large dipoles more than r²SCAN's do, so it probably exaggerates differences between layers. The slab's free faces can set its gap. The melt's height is fixed by an assumed volume for each oxide, which the added thickness mostly repeats.", "note": "This is one small glass. Its step scatters from glass to glass by 0.6 to 1.2 V, depending on the layer, so only the mean of many is a prediction. A state's shares are as the DFT code divides it among the atoms, and another division would give other shares.", "zero_of_the_shifts": "The blank only adds HfO₂ to HfO₂, which should shift nothing, yet its vacuum step lies 0.26 ± 0.05 V from that of the stack with no layer, for an unknown cause. So the zero of these shifts is unsure by about that much, and those from the blank were mostly more negative than the measured ones.", "r2SCAN": {"vacuum_step_hafnia_less_silica_eV": -0.731, "slab_gap_eV": 0.678, "highest_filled_state_shares": {"O": 0.95, "Si": 0.0, "Hf": 0.04, "Tc": 0.01, "Al": 0.0}, "lowest_empty_state_shares": {"O": 0.48, "Si": 0.0, "Hf": 0.03, "Tc": 0.48, "Al": 0.0}, "threshold_shift_V": -0.564, "largest_force_left_eV_per_angstrom": 0.103, "dopants": {"Al": {"effective_coordination_number": 3.87, "oxygen_bond_angstrom": 1.751, "share_of_its_oxygens_on_Si": 0.53, "share_of_its_oxygens_on_Hf": 0.4}, "Tc": {"effective_coordination_number": 4.03, "oxygen_bond_angstrom": 1.736, "share_of_its_oxygens_on_Si": 0.0, "share_of_its_oxygens_on_Hf": 0.59}}, "Si_O_Si_bridges": 43, "oxygens_on_one_Si": 10, "O_O_bonds": 0}, "structure_from_the_learned_potentials": {"cell_angstrom": [10.5, 10.5, 30.0], "elements": "O O Si O O O O Si O O O Si O O O Si O Si Si O O O O O O O Si O Si Si O O O Si O O Si O Si O Si O O O O Si O O Si O Si O O O O Si O O Si O O Si Si O O Si Si O Si Si O O O O Hf O O O O O O O O O Hf Hf O Hf Hf O O Hf O Hf O O O Hf O Hf Hf O O O O O O Hf Hf O O O Hf Hf O O Hf O Hf O O Hf O O O Hf O O O O Hf Hf O Hf O O O Hf O O O O Hf Hf O O O O Tc O O O O Al O O O Al O O Al O Tc Tc O Tc O O O O Al O", "tags": "1000100110000110010010110010011010101111100110011111001110000100111100112212111222122212111221121121212122212211121212112222122111122211211121211111111111111111111111111111", "positions_angstrom": [[6.451, 8.994, 9.835], [10.329, 9.98, 5.318], [3.38, 1.358, 6.021], [6.757, 5.049, 8.215], [0.839, 9.436, 9.747], [6.169, 8.656, 5.518], [4.841, 9.188, 7.7], [3.619, 7.483, 10.787], [6.11, 2.837, 13.407], [3.032, 5.545, 5.093], [8.821, 7.913, 5.394], [7.364, 7.682, 6.061], [7.902, 3.769, 6.246], [8.01, 6.962, 9.914], [4.292, 3.974, 11.726], [0.332, 0.782, 6.136], [10.494, 8.426, 7.426], [4.3, 1.957, 9.018], [10.331, 9.633, 8.515], [9.469, 2.91, 8.242], [8.76, 4.614, 9.971], [4.723, 3.605, 8.842], [3.866, 6.021, 10.059], [5.417, 0.751, 9.173], [10.488, 4.592, 6.538], [1.016, 7.548, 5.127], [10.021, 3.74, 9.533], [3.54, 8.05, 5.755], [9.413, 3.357, 6.681], [4.873, 8.77, 13.068], [1.352, 3.422, 12.97], [0.295, 0.471, 7.74], [9.166, 2.53, 13.198], [10.304, 8.426, 5.796], [4.639, 7.521, 12.066], [1.853, 0.997, 5.701], [1.228, 9.152, 11.29], [6.226, 8.628, 13.965], [4.577, 3.146, 13.123], [8.489, 7.002, 13.405], [10.322, 3.396, 12.457], [9.912, 2.078, 5.814], [6.963, 6.157, 5.758], [6.263, 5.07, 10.632], [0.803, 4.621, 9.009], [3.625, 4.202, 5.859], [1.872, 6.428, 7.258], [2.098, 7.74, 11.301], [7.744, 8.348, 9.152], [3.906, 8.858, 9.937], [4.742, 4.632, 10.287], [2.162, 10.381, 11.835], [3.558, 1.579, 7.628], [3.666, 2.724, 5.169], [9.847, 4.949, 12.707], [5.132, 9.636, 9.196], [4.714, 10.156, 12.232], [4.324, 0.111, 5.554], [2.386, 6.914, 5.774], [5.187, 4.408, 6.226], [7.48, 7.823, 7.661], [7.463, 5.461, 9.634], [4.714, 9.126, 6.099], [2.556, 3.998, 7.082], [10.486, 9.128, 12.272], [3.511, 0.731, 11.819], [9.056, 5.622, 13.936], [3.514, 1.607, 10.417], [6.7, 4.818, 6.603], [1.29, 4.928, 7.494], [10.422, 2.954, 10.875], [8.84, 9.529, 9.121], [6.36, 5.753, 24.843], [1.11, 8.507, 23.082], [2.403, 8.694, 18.553], [1.102, 5.78, 22.891], [2.738, 9.698, 21.313], [3.314, 2.023, 20.323], [6.058, 9.805, 20.71], [4.614, 8.509, 23.071], [4.613, 0.534, 22.886], [6.361, 0.503, 24.838], [4.481, 6.437, 16.164], [2.858, 5.755, 24.837], [9.863, 9.627, 23.38], [8.108, 1.79, 24.475], [9.734, 7.091, 21.118], [8.109, 7.039, 24.472], [0.944, 5.916, 20.84], [2.604, 4.752, 21.088], [9.745, 4.612, 21.091], [4.61, 1.792, 24.469], [4.609, 3.258, 23.08], [2.671, 3.636, 19.426], [2.568, 4.188, 17.314], [9.86, 8.192, 24.907], [6.049, 8.46, 18.106], [2.435, 7.621, 15.481], [6.358, 8.194, 24.894], [1.857, 0.776, 20.682], [4.61, 7.044, 24.464], [7.269, 7.334, 15.97], [6.358, 2.944, 24.904], [4.01, 8.174, 19.695], [1.106, 3.255, 23.079], [9.857, 5.75, 24.843], [8.116, 8.504, 23.082], [6.493, 3.763, 19.21], [9.855, 4.374, 23.373], [9.857, 2.942, 24.9], [0.592, 0.708, 14.317], [10.071, 9.85, 20.891], [5.392, 8.249, 16.017], [2.857, 4.375, 23.373], [8.095, 8.158, 19.734], [2.863, 8.194, 24.894], [8.24, 5.619, 16.828], [9.863, 0.502, 24.852], [7.975, 6.033, 20.855], [0.93, 4.946, 19.073], [2.858, 2.943, 24.9], [2.863, 9.627, 23.369], [8.116, 0.528, 22.895], [4.611, 5.779, 22.887], [6.12, 6.996, 20.774], [1.108, 1.791, 24.472], [2.864, 0.503, 24.836], [0.805, 2.42, 19.726], [3.614, 8.806, 16.925], [7.89, 5.235, 19.004], [9.718, 3.48, 19.281], [6.36, 4.376, 23.374], [8.107, 3.251, 23.08], [1.107, 7.041, 24.471], [6.636, 4.449, 21.106], [4.54, 4.249, 18.78], [8.107, 5.778, 22.891], [0.714, 5.391, 16.968], [1.159, 7.729, 19.919], [1.866, 10.49, 18.856], [1.106, 0.532, 22.891], [10.447, 1.15, 17.02], [6.367, 9.627, 23.369], [4.452, 4.571, 16.668], [1.748, 7.137, 17.334], [9.677, 6.578, 17.789], [1.933, 5.706, 15.079], [7.888, 4.646, 14.597], [5.736, 8.406, 19.824], [8.023, 2.515, 19.356], [0.983, 8.63, 14.89], [0.998, 3.284, 15.537], [5.852, 1.973, 17.791], [7.715, 2.982, 14.042], [6.436, 4.477, 17.097], [5.883, 10.338, 16.034], [3.881, 3.873, 14.496], [2.084, 4.139, 14.338], [3.911, 8.56, 14.382], [2.578, 1.09, 16.254], [10.353, 9.549, 13.948], [7.688, 2.012, 15.612], [1.021, 1.518, 15.795], [9.826, 8.532, 19.786], [7.984, 0.188, 17.764], [6.898, 1.007, 16.809], [9.617, 4.019, 17.344], [8.794, 9.6, 14.647], [3.667, 1.808, 13.01], [9.839, 5.831, 15.376], [7.873, 8.194, 14.456], [10.288, 9.078, 18.269]]}, "structure_after_r2SCAN": {"cell_angstrom": [10.5, 10.5, 30.0], "elements": "O O Si O O O O Si O O O Si O O O Si O Si Si O O O O O O O Si O Si Si O O O Si O O Si O Si O Si O O O O Si O O Si O Si O O O O Si O O Si O O Si Si O O Si Si O Si Si O O O O Hf O O O O O O O O O Hf Hf O Hf Hf O O Hf O Hf O O O Hf O Hf Hf O O O O O O Hf Hf O O O Hf Hf O O Hf O Hf O O Hf O O O Hf O O O O Hf Hf O Hf O O O Hf O O O O Hf Hf O O O O Tc O O O O Al O O O Al O O Al O Tc Tc O Tc O O O O Al O", "tags": "1000100110000110010010110010011010101111100110011111001110000100111100112212111222122212111221121121212122212211121212112222122111122211211121211111111111111111111111111111", "positions_angstrom": [[6.429, 9.037, 9.821], [10.329, 9.98, 5.318], [3.38, 1.358, 6.021], [6.757, 5.049, 8.215], [0.878, 9.426, 9.703], [6.169, 8.656, 5.518], [4.841, 9.188, 7.7], [3.589, 7.497, 10.708], [6.02, 2.942, 13.359], [3.032, 5.545, 5.093], [8.821, 7.913, 5.394], [7.364, 7.682, 6.061], [7.902, 3.769, 6.246], [7.952, 6.998, 9.933], [4.216, 3.997, 11.617], [0.332, 0.782, 6.136], [10.494, 8.426, 7.426], [4.266, 1.982, 9.009], [10.331, 9.633, 8.515], [9.469, 2.91, 8.242], [8.771, 4.683, 9.928], [4.723, 3.605, 8.842], [3.866, 6.05, 9.974], [5.368, 0.779, 9.208], [10.488, 4.592, 6.538], [1.016, 7.548, 5.127], [9.999, 3.763, 9.503], [3.54, 8.05, 5.755], [9.413, 3.357, 6.681], [4.815, 8.91, 12.882], [1.312, 3.52, 12.735], [0.295, 0.471, 7.74], [9.087, 2.654, 13.163], [10.304, 8.426, 5.796], [4.62, 7.585, 11.973], [1.853, 0.997, 5.701], [1.216, 9.141, 11.248], [6.145, 8.814, 13.786], [4.493, 3.202, 13.016], [8.271, 7.091, 13.122], [10.238, 3.467, 12.358], [9.912, 2.078, 5.814], [6.963, 6.157, 5.758], [6.245, 5.076, 10.621], [0.808, 4.62, 9.011], [3.625, 4.202, 5.859], [1.872, 6.428, 7.258], [2.079, 7.725, 11.272], [7.72, 8.374, 9.148], [3.846, 8.872, 9.87], [4.732, 4.66, 10.218], [2.128, 10.376, 11.82], [3.558, 1.579, 7.628], [3.666, 2.724, 5.169], [9.808, 5.044, 12.588], [5.101, 9.664, 9.19], [4.7, 10.267, 12.003], [4.324, 0.111, 5.554], [2.386, 6.914, 5.774], [5.187, 4.408, 6.226], [7.48, 7.823, 7.661], [7.445, 5.492, 9.628], [4.714, 9.126, 6.099], [2.556, 3.998, 7.082], [10.435, 9.116, 12.176], [3.43, 0.794, 11.735], [8.944, 5.791, 13.715], [3.383, 1.662, 10.346], [6.7, 4.818, 6.603], [1.29, 4.928, 7.494], [10.295, 2.915, 10.822], [8.843, 9.532, 9.127], [6.046, 5.635, 24.289], [0.796, 8.389, 22.528], [2.282, 8.836, 18.433], [0.788, 5.661, 22.337], [2.415, 9.585, 20.538], [3.009, 1.987, 19.821], [5.813, 9.727, 20.418], [4.3, 8.391, 22.516], [4.299, 0.416, 22.332], [6.047, 0.385, 24.284], [4.331, 6.672, 15.835], [2.544, 5.636, 24.283], [9.549, 9.509, 22.826], [7.795, 1.672, 23.921], [9.461, 7.027, 20.698], [7.795, 6.921, 23.918], [0.625, 5.905, 20.339], [2.305, 4.707, 20.598], [9.459, 4.516, 20.54], [4.296, 1.674, 23.915], [4.295, 3.139, 22.526], [2.421, 3.644, 18.946], [2.339, 4.346, 16.867], [9.546, 8.074, 24.353], [5.853, 8.565, 17.826], [2.348, 7.848, 15.283], [6.044, 8.076, 24.34], [1.5, 0.82, 20.177], [4.296, 6.926, 23.91], [7.126, 7.48, 15.74], [6.044, 2.826, 24.35], [3.907, 7.931, 19.378], [0.792, 3.137, 22.525], [9.543, 5.632, 24.289], [7.802, 8.386, 22.528], [6.17, 3.724, 18.733], [9.541, 4.256, 22.818], [9.543, 2.824, 24.346], [0.473, 0.875, 14.064], [9.685, 9.643, 20.336], [5.267, 8.48, 15.79], [2.543, 4.257, 22.818], [7.756, 7.969, 19.273], [2.55, 8.075, 24.34], [7.991, 5.727, 16.521], [9.55, 0.383, 24.298], [7.78, 5.977, 20.365], [0.69, 4.903, 18.608], [2.544, 2.825, 24.346], [2.549, 9.508, 22.815], [7.802, 0.41, 22.34], [4.297, 5.661, 22.333], [5.94, 6.927, 20.541], [0.794, 1.672, 23.918], [2.551, 0.384, 24.282], [0.507, 2.421, 19.25], [3.491, 8.994, 16.749], [7.619, 5.162, 18.533], [9.453, 3.478, 18.701], [6.046, 4.257, 22.82], [7.793, 3.132, 22.526], [0.793, 6.923, 23.917], [6.38, 4.315, 20.593], [4.279, 4.358, 18.362], [7.794, 5.66, 22.337], [0.556, 5.61, 16.628], [0.816, 7.728, 19.399], [1.415, 10.525, 18.365], [0.792, 0.414, 22.337], [10.162, 1.477, 16.725], [6.053, 9.508, 22.815], [4.228, 4.799, 16.285], [1.634, 7.281, 17.094], [9.468, 6.698, 17.695], [1.79, 5.944, 14.753], [7.833, 4.784, 14.441], [5.587, 8.3, 19.529], [7.763, 2.485, 18.46], [0.899, 8.913, 14.815], [0.766, 3.49, 15.175], [5.439, 1.944, 17.632], [7.624, 3.08, 14.005], [6.186, 4.548, 16.634], [5.78, 10.577, 15.791], [3.739, 4.032, 14.281], [1.961, 4.359, 14.069], [3.8, 8.813, 14.162], [2.346, 1.413, 16.091], [10.253, 9.689, 13.794], [7.58, 2.125, 15.576], [0.802, 1.75, 15.528], [9.513, 8.391, 19.119], [7.66, 0.083, 17.659], [6.737, 1.14, 16.77], [9.427, 4.226, 16.848], [8.689, 9.697, 14.443], [3.607, 1.847, 12.949], [9.67, 6.193, 15.145], [7.768, 8.302, 14.227], [9.796, 9.215, 17.706]]}, "run_times": ["melt and quench of 2 cells with the learned potential PET-MAD, 64 runs (172 atoms): 3,551 to 6,414 s each on 4 vCPUs (AMD EPYC, Intel Xeon).", "r²SCAN relaxation, 128 runs (172 atoms): 168 to 1,793 s each on 16 vCPUs (AMD EPYC, Intel Xeon).", "HSE06 single point, 2 runs (172 atoms): 1,101 to 1,253 s each on 16 vCPUs (AMD EPYC, Intel Xeon)."]}